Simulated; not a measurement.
{"formula": "CaAu6Al", "space_group": "P4/mmm", "property": "electric field gradients and quadrupole couplings", "method": {"name": "r²SCAN", "program": "dft", "known_error": "These runs use's own PAW data, which differ from the ground state's."}, "notes": ["The gradients are for atoms at rest. Vzz is the tensor's principal value of largest size. A coupling is the size of eQVzz/h, for the isotope's tabulated quadrupole moment Q (Stone, IAEA, INDC(NDS)-0833, 2021). A site's number counts its element's sites in the structure's order.", "Spin–orbit coupling is left out, which can move the gradients at and beside Au. In our tests it moved some heavy elements' by next to nothing, and Bi's in Bi₂Se₃ by over half."], "caution": "Some of these results are doubtful; see the notes after them.", "structure": {"cell": {"a": 4.007, "c": 10.033}, "sites": [["Ca", "1a", 0, 0, 0], ["Au", "2h", 0.5, 0.5, 0.1317], ["Au", "4i", 0, 0.5, 0.3348], ["Al", "1b", 0, 0, 0.5]], "relaxed_in": "r²SCAN", "starting_structure": "a calculated one from the Alexandria database"}, "values": {"sites": {"Ca": {"Vzz_1e21_V_per_m2": 2.73, "asymmetry": 0.0, "isotope": "43Ca", "quadrupole_coupling_size_MHz": 2.69, "highest_NQR_line_MHz": 0.576}, "Au1": {"Vzz_1e21_V_per_m2": -33.2, "asymmetry": 0.0, "Vzz_axis": "along c (towards a neighbouring Au)", "isotope": "197Au", "quadrupole_coupling_size_MHz": 439, "highest_NQR_line_MHz": 219}, "Au2": {"Vzz_1e21_V_per_m2": 8.21, "asymmetry": 0.97, "Vzz_axis": "along c", "isotope": "197Au", "quadrupole_coupling_size_MHz": 109, "highest_NQR_line_MHz": 62.2}, "Al": {"Vzz_1e21_V_per_m2": -0.71, "asymmetry": 0.0, "isotope": "27Al", "quadrupole_coupling_size_MHz": 2.51, "highest_NQR_line_MHz": 0.753}}}, "ground_state": {"method": "r²SCAN", "program": "dft", "energy_above_hull_meV_per_atom": 63, "magnetic_order": "none"}, "notes_on_the_results": {"notes": ["By Löwdin's projections in the DFT code, Au1's d orbitals hold 9.73 electrons, and dxy + dx²−y² − (dxz + dyz)/2 − dz² is +0.04, with z along the axis of Vzz; Au2's d orbitals hold 9.69 electrons, and dxy + dx²−y² − (dxz + dyz)/2 − dz² is −0.02, with z along the axis of Vzz. These counts move charge from anions to cations, so they compare only between sites with like neighbours, and to about 0.03 electron. A positive imbalance makes Vzz more positive, but uneven p orbitals, which aren't counted, often outweigh it.", "The gradient at Au1 and Au2 is less sure than the known error says. Those of linear gold(I) were 11 to 38% too small, and those of square-planar gold(III) up to 1.9 mm/s off, most of all where the measured one is near zero.", "At Ca and Al, a coarser mesh of k-points may change the gradient by up to a quarter, or by 0.04 × 10²¹ V/m² where it is small.", "Where the asymmetry is near 1, Vzz's sign and axis say little."]}, "run_times": {"this_property": ["r²SCAN single point with electric field gradients (8 atoms, 2,400 k-points): 66 s on 4 vCPUs (Intel Xeon).", "r²SCAN single point with electric field gradients on a coarser k-mesh as a check (8 atoms, 1,152 k-points): 40 s on 4 vCPUs (Intel Xeon).", "r²SCAN single point (8 atoms, 576 k-points): 26 s on 4 vCPUs (AMD EPYC).", "Together these used 8.8 vCPU-minutes."]}}